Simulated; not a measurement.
{"material": "amorphous SiO₂/largely crystalline HfO₂ with an oxide layer of Li, at 3.6×10¹⁴ cations/cm²", "family": "thinner and thicker dipole layers between amorphous silica and largely crystalline hafnia", "design": {"dopant": "Li", "codopant": null, "share": 50, "cations": 4}, "added_cations_1e14_per_cm2": {"Li": 3.63}, "method": "Learned potentials made this structure. NEP89 quenched the two films, and PET-MAD relaxed them, and then, with every mass set to 25 u, melted the middle of the stack at 5000 K, held it at 3200 K for 4.5 ps, cooled it to 1400 K in 9 ps and then to 100 K, and relaxed it. r²SCAN at 500 eV (PAW, Γ point, dipole correction) then relaxed it for up to 12 steps, towards 0.12 eV/Å. Atoms tagged 0 stayed where the potentials put them, and those tagged 2 moved as one body. The undoped stacks' and crystalline oxides' values were calculated beforehand in the DFT code, with the same PAW files. A threshold shift is the vacuum step of a blank, which is the same stack with a layer of HfO₂, less this stack's. The blank's layer has as many cations as this one. What HSE06 adds to the blank is taken from a blank with eight. No cell was tested for whether bonds still join the silica to the hafnia.", "check_against_measurements": "At this dose the method failed its check. With La, Al and Y, mean shifts from the blank were 0.165 V off, where predicting no shift gives 0.166, though the three came out in the measured order. From the stack with no layer, which wasn't the check's zero, they were 0.05 V off. The measured values were interpolated or scaled from other doses, and the other elements and quantities are unchecked at this one. No measured shift was compared for Li.", "limits": "There is no silicon channel, gate metal or fixed charge, and the layer was put at the interface by hand. The potentials have no explicit long-range electrostatics. PET-MAD's energies favour large dipoles more than r²SCAN's do, so it probably exaggerates differences between layers. The slab's free faces can set its gap. The melt's height is fixed by an assumed volume for each oxide, which the added thickness mostly repeats.", "note": "This is one small glass. Its step scatters from glass to glass by 0.6 to 1.2 V, depending on the layer, so only the mean of many is a prediction. A state's shares are as the DFT code divides it among the atoms, and another division would give other shares.", "zero_of_the_shifts": "The blank only adds HfO₂ to HfO₂, which should shift nothing, yet its vacuum step lies 0.21 ± 0.05 V from that of the stack with no layer, for an unknown cause. So the zero of these shifts is unsure by about that much, and those from the blank were mostly more negative than the measured ones.", "threshold_shift_of_all_cells_V": {"mean": -0.721, "standard_error": 0.085, "cells": 127, "mean_from_the_stack_with_no_layer": -0.509}, "r2SCAN": {"vacuum_step_hafnia_less_silica_eV": -0.712, "slab_gap_eV": 4.528, "highest_filled_state_shares": {"O": 0.95, "Si": 0.0, "Hf": 0.04, "Li": 0.01}, "lowest_empty_state_shares": {"O": 0.39, "Si": 0.0, "Hf": 0.61, "Li": 0.0}, "threshold_shift_V": -0.669, "largest_force_left_eV_per_angstrom": 0.109, "dopants": {"Li": {"effective_coordination_number": 2.78, "oxygen_bond_angstrom": 1.9, "share_of_its_oxygens_on_Si": 0.73, "share_of_its_oxygens_on_Hf": 0.64}}, "Si_O_Si_bridges": 43, "oxygens_on_one_Si": 10, "O_O_bonds": 0}, "structure_from_the_learned_potentials": {"cell_angstrom": [10.5, 10.5, 27.0], "elements": "O O Si O O O O O O O Si O O O Si Si O O Si Si O O Si Si O O Si O Si Si O Si Si Si Si Si O Si Si O Si O Si O O O O O Si O O O O O O Si O O O O O O O Si O O Si O O O O O Hf O O Hf O O O O O Hf Hf Hf O Hf O O O O Hf O O O Hf O O Hf Hf O O O O O O O Hf O O O Hf Hf Hf O O O O O O O O Hf O O O Hf Hf Hf O Hf O Hf O O Hf O O O O Hf Hf Hf O O Li Li O Li Li O", "tags": "010111010010110100001001011111000111000000000101000011110111110111111000211212212211112222212211112211211212211121122121221121121222211211221221111111", "positions_angstrom": [[8.918, 8.432, 8.388], [3.247, 0.074, 12.363], [9.775, 1.052, 7.154], [7.757, 9.95, 10.137], [10.05, 8.71, 10.993], [5.534, 0.435, 11.046], [4.837, 8.443, 7.986], [0.021, 6.256, 11.916], [6.283, 1.078, 8.601], [0.777, 1.049, 6.567], [5.551, 7.538, 13.287], [5.702, 6.305, 5.557], [0.493, 0.836, 11.334], [5.269, 6.42, 9.985], [7.134, 6.383, 6.429], [3.154, 1.461, 13.311], [3.78, 4.45, 5.302], [2.109, 9.531, 5.442], [1.842, 8.138, 6.283], [5.511, 2.351, 7.956], [8.953, 7.742, 13.424], [2.535, 3.349, 7.256], [4.111, 5.93, 5.953], [8.363, 3.465, 10.406], [6.579, 3.515, 7.733], [1.749, 1.324, 14.142], [0.237, 1.709, 10.057], [4.852, 4.394, 11.541], [9.405, 7.428, 11.934], [8.72, 8.673, 9.961], [4.159, 5.885, 7.577], [8.142, 3.76, 7.455], [2.794, 3.078, 8.825], [9.773, 4.039, 14.629], [3.258, 4.116, 11.487], [1.041, 5.548, 12.982], [8.94, 2.442, 6.854], [2.239, 0.499, 6.14], [9.228, 8.556, 6.797], [8.087, 7.658, 6.028], [5.133, 6.892, 8.42], [8.111, 5.044, 6.43], [3.501, 2.99, 5.991], [4.367, 2.756, 9.025], [4.866, 2.257, 6.482], [8.29, 2.738, 17.664], [2.849, 6.98, 5.634], [7.398, 4.607, 11.056], [3.508, 9.333, 8.315], [3.264, 0.193, 7.421], [6.653, 6.576, 7.972], [2.259, 8.384, 7.852], [8.198, 7.338, 10.777], [2.447, 5.265, 12.267], [2.993, 2.684, 12.215], [4.353, 9.901, 11.388], [0.204, 7.961, 6.34], [2.674, 4.244, 9.963], [7.527, 2.086, 10.602], [6.315, 6.396, 12.435], [4.341, 6.819, 14.069], [4.422, 1.622, 14.281], [8.663, 4.085, 8.966], [6.805, 0.746, 10.102], [3.55, 9.547, 9.956], [9.9, 3.006, 10.753], [6.0, 5.476, 11.149], [1.654, 2.047, 9.299], [0.355, 4.102, 13.4], [9.102, 10.183, 6.545], [2.8, 1.732, 5.209], [9.939, 0.973, 8.774], [10.244, 8.031, 21.364], [4.92, 0.046, 18.114], [10.204, 10.29, 16.028], [6.743, 2.783, 21.367], [1.447, 4.989, 18.087], [1.496, 4.077, 21.739], [3.244, 1.308, 19.977], [10.116, 7.329, 16.116], [10.242, 9.283, 19.781], [3.244, 2.782, 21.365], [4.969, 1.5, 16.263], [10.098, 8.908, 17.521], [8.068, 8.181, 16.968], [8.24, 7.016, 15.204], [8.494, 1.638, 21.791], [3.244, 6.559, 19.979], [6.745, 6.558, 19.978], [8.492, 9.326, 21.739], [8.494, 5.446, 20.266], [8.568, 10.433, 18.133], [10.245, 6.56, 19.975], [1.493, 1.636, 21.789], [1.56, 0.964, 16.184], [6.363, 2.996, 15.818], [2.924, 2.395, 16.615], [10.043, 3.892, 17.775], [3.244, 8.032, 21.366], [4.993, 1.636, 21.79], [1.534, 10.401, 18.045], [5.129, 8.094, 17.384], [10.243, 1.309, 19.978], [5.07, 2.805, 17.894], [1.352, 7.858, 17.873], [4.994, 6.886, 21.791], [4.795, 6.585, 16.085], [6.743, 9.282, 19.782], [10.243, 4.033, 19.784], [3.264, 5.218, 16.145], [6.668, 9.433, 17.667], [8.715, 1.273, 16.387], [6.745, 8.031, 21.366], [0.094, 4.604, 15.941], [1.333, 6.48, 14.252], [4.99, 4.077, 21.739], [8.49, 4.078, 21.741], [3.314, 10.389, 16.09], [6.744, 1.309, 19.979], [2.97, 7.733, 16.069], [8.496, 6.886, 21.791], [4.994, 0.196, 20.266], [6.643, 5.698, 16.021], [8.582, 5.104, 14.425], [3.243, 4.032, 19.781], [3.394, 3.974, 17.712], [6.694, 4.111, 17.508], [1.492, 0.196, 20.263], [4.989, 5.343, 18.071], [4.993, 5.446, 20.266], [4.993, 9.326, 21.739], [8.492, 0.197, 20.266], [6.743, 4.031, 19.783], [6.489, 7.968, 14.55], [3.186, 9.101, 17.611], [1.492, 9.327, 21.737], [0.139, 2.106, 17.108], [8.497, 5.19, 18.13], [3.244, 9.281, 19.782], [10.244, 2.782, 21.367], [1.418, 6.39, 16.369], [1.493, 5.446, 20.266], [1.492, 6.886, 21.791], [6.806, 0.369, 16.216], [1.124, 9.724, 11.33], [6.848, 4.236, 14.536], [4.965, 8.637, 12.208], [0.392, 1.979, 12.857], [2.75, 7.713, 14.196], [9.249, 2.513, 14.791]]}, "structure_after_r2SCAN": {"cell_angstrom": [10.5, 10.5, 27.0], "elements": "O O Si O O O O O O O Si O O O Si Si O O Si Si O O Si Si O O Si O Si Si O Si Si Si Si Si O Si Si O Si O Si O O O O O Si O O O O O O Si O O O O O O O Si O O Si O O O O O Hf O O Hf O O O O O Hf Hf Hf O Hf O O O O Hf O O O Hf O O Hf Hf O O O O O O O Hf O O O Hf Hf Hf O O O O O O O O Hf O O O Hf Hf Hf O Hf O Hf O O Hf O O O O Hf Hf Hf O O Li Li O Li Li O", "tags": "010111010010110100001001011111000111000000000101000011110111110111111000211212212211112222212211112211211212211121122121221121121222211211221221111111", "positions_angstrom": [[8.918, 8.432, 8.388], [3.079, 0.137, 12.277], [9.775, 1.052, 7.154], [7.652, 9.983, 10.129], [9.925, 8.762, 10.967], [5.429, 0.564, 11.044], [4.837, 8.443, 7.986], [-0.15, 6.284, 11.718], [6.283, 1.078, 8.601], [0.777, 1.049, 6.567], [5.391, 7.668, 13.177], [5.702, 6.305, 5.557], [0.404, 0.845, 11.316], [5.216, 6.435, 9.976], [7.134, 6.383, 6.429], [2.873, 1.565, 13.142], [3.78, 4.45, 5.302], [2.109, 9.531, 5.442], [1.842, 8.138, 6.283], [5.511, 2.351, 7.956], [8.796, 7.793, 13.321], [2.535, 3.349, 7.256], [4.111, 5.93, 5.953], [8.317, 3.502, 10.412], [6.579, 3.515, 7.733], [1.447, 1.468, 13.923], [0.205, 1.733, 10.049], [4.743, 4.455, 11.56], [9.257, 7.465, 11.851], [8.62, 8.722, 9.927], [4.159, 5.885, 7.577], [8.142, 3.76, 7.455], [2.794, 3.078, 8.825], [9.454, 4.196, 14.402], [3.144, 4.207, 11.405], [0.855, 5.627, 12.822], [8.94, 2.442, 6.854], [2.239, 0.499, 6.14], [9.228, 8.556, 6.797], [8.087, 7.658, 6.028], [5.133, 6.892, 8.42], [8.111, 5.044, 6.43], [3.501, 2.99, 5.991], [4.367, 2.756, 9.025], [4.866, 2.257, 6.482], [7.917, 2.94, 17.455], [2.849, 6.98, 5.634], [7.314, 4.64, 11.034], [3.508, 9.333, 8.315], [3.264, 0.193, 7.421], [6.653, 6.576, 7.972], [2.259, 8.384, 7.852], [8.056, 7.387, 10.7], [2.294, 5.336, 12.171], [2.795, 2.751, 12.013], [4.242, 10.019, 11.334], [0.204, 7.961, 6.34], [2.667, 4.335, 9.852], [7.484, 2.125, 10.618], [6.178, 6.457, 12.43], [4.137, 7.009, 13.926], [4.115, 1.8, 14.116], [8.663, 4.085, 8.966], [6.736, 0.797, 10.128], [3.493, 9.622, 9.913], [9.852, 3.023, 10.769], [5.916, 5.507, 11.153], [1.633, 2.085, 9.323], [0.118, 4.221, 13.252], [9.102, 10.183, 6.545], [2.8, 1.732, 5.209], [9.939, 0.973, 8.774], [9.839, 8.269, 21.103], [4.543, 0.268, 17.852], [9.79, 10.498, 15.777], [6.338, 3.022, 21.106], [1.059, 5.211, 17.847], [1.091, 4.315, 21.478], [2.838, 1.546, 19.716], [9.778, 7.537, 15.914], [9.837, 9.521, 19.52], [2.838, 3.02, 21.104], [4.611, 1.668, 16.076], [9.726, 9.139, 17.29], [7.725, 8.338, 16.817], [7.933, 7.132, 15.054], [8.089, 1.876, 21.53], [2.838, 6.797, 19.718], [6.34, 6.796, 19.718], [8.087, 9.565, 21.478], [8.089, 5.684, 20.005], [8.171, 10.662, 17.877], [9.839, 6.799, 19.714], [1.087, 1.874, 21.528], [1.155, 1.156, 15.95], [6.092, 3.124, 15.602], [2.526, 2.56, 16.413], [9.653, 4.092, 17.534], [2.839, 8.27, 21.105], [4.588, 1.874, 21.529], [1.125, 10.615, 17.795], [4.749, 8.296, 17.19], [9.838, 1.548, 19.717], [4.687, 3.03, 17.635], [0.994, 8.083, 17.645], [4.589, 7.124, 21.53], [4.411, 6.733, 15.962], [6.338, 9.52, 19.521], [9.838, 4.271, 19.523], [2.88, 5.376, 15.901], [6.305, 9.608, 17.414], [8.294, 1.487, 16.135], [6.34, 8.269, 21.105], [-0.274, 4.809, 15.719], [1.074, 6.642, 14.039], [4.584, 4.315, 21.478], [8.085, 4.316, 21.48], [2.909, 10.561, 15.849], [6.339, 1.547, 19.718], [2.63, 7.895, 15.859], [8.091, 7.124, 21.53], [4.588, 0.434, 20.005], [6.268, 5.861, 15.774], [8.236, 5.22, 14.19], [2.838, 4.27, 19.52], [2.983, 4.154, 17.464], [6.332, 4.296, 17.259], [1.087, 0.435, 20.002], [4.588, 5.549, 17.82], [4.588, 5.685, 20.005], [4.588, 9.564, 21.478], [8.087, 0.435, 20.005], [6.338, 4.269, 19.522], [6.329, 8.222, 14.369], [2.802, 9.301, 17.373], [1.086, 9.565, 21.476], [-0.261, 2.312, 16.864], [8.11, 5.409, 17.85], [2.838, 9.519, 19.52], [9.838, 3.02, 21.106], [1.052, 6.594, 16.157], [1.088, 5.685, 20.005], [1.087, 7.124, 21.53], [6.42, 0.52, 15.96], [1.007, 9.737, 11.388], [6.464, 4.418, 14.299], [4.858, 8.72, 12.053], [0.045, 2.087, 12.726], [2.514, 7.844, 13.997], [8.952, 2.66, 14.527]]}, "run_times": ["melt and quench of 2 cells with the learned potential PET-MAD, 64 runs (150 atoms): 2,123 to 4,184 s each on 4 vCPUs (AMD EPYC, Intel Xeon).", "r²SCAN relaxation, 127 runs (150 atoms): 63 to 584 s each on 16 vCPUs (AMD EPYC, Intel Xeon).", "HSE06 single point, 4 runs (150 atoms): 293 to 664 s each on 16 vCPUs (AMD EPYC)."]}